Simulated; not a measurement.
{"material": "La₀.₅Y₀.₅Al₀.₅Sc₀.₅O₃/KTa₀.₅Nb₀.₅O₃ on SrTiO₃(001)", "family": "junctions of perovskite oxides", "design": {"substrate": "SrTiO3", "face": "001", "first": "La0.5Y0.5Al0.5Sc0.5O3", "second": "KTa0.5Nb0.5O3"}, "junction": "La₀.₅Y₀.₅Al₀.₅Sc₀.₅O₃/KTa₀.₅Nb₀.₅O₃ on SrTiO₃(001)", "structure": "perovskite", "substrate": "SrTiO₃", "face": "(001)", "method": {"program": "dft", "version": "0.2.0 for most permittivities and relaxations of superlattices", "settings": "PAW at 520 eV. Each layer is relaxed in r²SCAN as a strained bulk crystal. Its band edges are those of a dielectric-dependent hybrid, which is PBE0 with its share of exact exchange set once to the inverse of the layer's electronic permittivity in r²SCAN. r²SCAN adds the shifts from a finer k-mesh and from spin–orbit coupling. The potentials at the atoms of an r²SCAN superlattice line up the two layers, whose middles are held while the interfaces relax, and the barriers are the mean of its two interfaces'."}, "check_against_measurements": {"summary": "The barrier for holes was compared with five measured junctions (Schafranek et al., 2011; Treske et al., 2015; Baniecki et al., 2017; Kim et al., 2019; Hoffmann et al., 2026), which are too few for a verdict. Two of the five are photoemission values that their authors think 0.3 and 0.4 eV too small, and two more junctions were left out since laboratories disagree. Its mean error was 0.58 eV in a value, more than the measured values' mean size of 0.34 eV, and 0.43 eV in a change between two junctions, which beats predicting no change (0.73 eV) only through one of the five. Two barriers calculated as 1.1 eV were measured as 0.16 and 0.30 eV, and one calculated as −0.54 eV as 0.15 eV. HSE06, which hadn't been chosen beforehand, did better on the same five, with 0.37 eV in a value and 0.16 eV in a change. The barrier for electrons did worse than predicting no change, with a mean error of 1.2 eV on six junctions, whose values were derived from valence offsets and gaps, or from tunnelling fits that their authors call underestimates (Kim et al., 2017 and 2019; Cho et al., 2021). Alloys and the gaps are unchecked.", "properties": {"barrier for holes": {"bar": "missed, with too few cases, an error in a change of 0.43 eV, against a bar of 0.35 and 0.73 for predicting no change, and an error in a value of 0.58 eV, against a bar of 0.17", "least_change_taken_as_resolved": "0.75 eV"}}, "failed": {"barrier for electrons": "an error in a change of 0.83 eV, against a bar of 0.13 and 0.27 for predicting no change"}}, "warnings": "An alloy is one small ordered cell, the interfaces are undoped, and the atoms don't vibrate. Whether a layer could be grown, or would relax its strain, separate or take another structure, is untested. Each bulk layer keeps a centre of inversion, so a ferroelectric is calculated unpolarised. The superlattice's free planes can polarise. In five junctions with a titanate, barring their moves in the plane changed the r²SCAN line-up by up to 0.05 eV. Relaxed in the DFT code's r²SCAN, eleven alloys' lattice constants lay from 0.1% below to 0.8% above the interpolated ones, so an alloy's strains can be out by that much. Two B cations in equal amounts are in rock-salt order, whose gap may be far from a random alloy's. The layers share an AO plane at one interface and a BO₂ plane at the other, and the barriers are the mean of the two. Those planes leave no charge even where the cations' valences differ, so any electron gas is left out.", "definitions": "The barrier for electrons is the second layer's conduction edge less the first's, and that for holes is the first's valence edge less the second's. Of the four methods, the last is the result, and the only one that the check against measurements speaks of. The substrate only sets the lattice in the plane. Strain is positive under tension, against a lattice that in an alloy is interpolated linearly between calculated ones.", "barriers_from_the_first_layer_into_the_second_eV": {"r²SCAN": {"electrons": -2.803, "holes": 0.267}, "HSE06": {"electrons": -3.121, "holes": 0.229}, "dielectric-dependent hybrid": {"electrons": -3.218, "holes": -0.004}, "that hybrid with spin–orbit coupling": {"electrons": -3.303, "holes": 0.008}}, "calculated_alignment": "between straddling and staggered, as one barrier is under 0.1 eV", "layers": [{"material": "La₀.₅Y₀.₅Al₀.₅Sc₀.₅O₃", "is_an_ordered_model_of_an_alloy": true, "strains_along_the_cell_vectors_in_the_plane_percent": [0.86, 0.86], "principal_strains_in_the_plane_percent": [0.86, 0.86], "strain_along_the_growth_percent": -0.28, "mean_bonds_A": {"Al–O": 1.93, "Sc–O": 2.092}, "mean_B_O_B_angles_degrees": {"in the plane": 151.5, "across the plane": 149.3}, "electronic_permittivity_r2scan": 4.33, "share_of_exact_exchange": 0.231, "orbitals_of_the_edges_r2scan": {"valence": {"O 2p": 0.96, "La 5p": 0.015, "La 5d": 0.01, "Y 4d": 0.009}, "conduction": {"O 2s": 0.018, "O 2p": 0.047, "Al 3p": 0.011, "Sc 3d": 0.432, "La 5d": 0.138, "La 4f": 0.211, "Y 4d": 0.141}}, "gap_eV": {"r²SCAN": 4.837, "HSE06": 6.118, "dielectric-dependent hybrid": 6.683, "that hybrid with spin–orbit coupling": 6.673}, "structure_before_relaxing_A": {"symbols": ["O", "O", "O", "O", "O", "O", "O", "O", "O", "O", "O", "O", "Al", "Sc", "Sc", "Al", "La", "Y", "La", "Y"], "cell": [[5.524, 0.0, 0.0], [0.0, 5.524, 0.0], [0.0, 0.0, 7.706389]], "positions": [[1.2429, 1.5191, -0.192651], [4.0049, 1.2429, 0.192651], [1.5191, 4.2811, -0.192651], [4.2811, 4.0049, 0.192651], [0.276213, 0.0, 1.926597], [2.485787, 2.762, 1.926597], [1.2429, 1.5191, 4.045846], [4.0049, 1.2429, 3.660544], [1.5191, 4.2811, 4.045846], [4.2811, 4.0049, 3.660544], [-0.276213, 0.0, 5.779792], [3.038213, 2.762, 5.779792], [0.0, 0.0, 0.0], [2.762, 2.762, 0.0], [0.0, 0.0, 3.853195], [2.762, 2.762, 3.853195], [2.762, 0.0, 1.926597], [0.0, 2.762, 1.926597], [2.762, 0.0, 5.779792], [0.0, 2.762, 5.779792]]}, "structure_after_relaxing_A": {"symbols": ["O", "O", "O", "O", "O", "O", "O", "O", "O", "O", "O", "O", "Al", "Sc", "Sc", "Al", "La", "Y", "La", "Y"], "cell": [[5.524, 0.0, 0.0], [0.0, 5.524, 0.0], [0.047036, -0.035615, 7.723957]], "positions": [[1.099767, 1.567964, 7.322776], [3.995384, 1.109868, 0.317873], [1.575652, 4.378517, 7.406084], [4.471268, 3.920421, 0.401181], [0.443628, 0.217237, 1.842278], [2.204119, 2.807015, 2.017328], [1.23193, 1.656579, 4.283982], [3.900983, 1.217372, 3.517616], [1.670053, 4.271013, 4.206341], [4.339106, 3.831806, 3.439975], [5.127408, -0.252852, 5.881679], [3.366917, 2.68137, 5.706629], [0.0, 0.0, -0.0], [2.762, 2.762, -0.0], [0.023518, -0.017808, 3.861978], [2.785518, 2.744192, 3.861978], [2.813767, -0.21451, 1.937306], [-0.051463, 2.491607, 1.909315], [2.757269, 0.178895, 5.78665], [0.098499, 2.996778, 5.814642]]}}, {"material": "KTa₀.₅Nb₀.₅O₃", "is_an_ordered_model_of_an_alloy": true, "strains_along_the_cell_vectors_in_the_plane_percent": [-2.18, -2.18], "principal_strains_in_the_plane_percent": [-2.18, -2.18], "strain_along_the_growth_percent": 0.86, "mean_bonds_A": {"Ta–O": 1.972, "Nb–O": 1.974}, "mean_B_O_B_angles_degrees": {"in the plane": 179.9, "across the plane": 180.0}, "electronic_permittivity_r2scan": 5.23, "share_of_exact_exchange": 0.191, "orbitals_of_the_edges_r2scan": {"valence": {"O 2p": 0.999}, "conduction": {"Ta 5d": 0.428, "Nb 4d": 0.568}}, "gap_eV": {"r²SCAN": 2.3, "HSE06": 3.226, "dielectric-dependent hybrid": 3.461, "that hybrid with spin–orbit coupling": 3.378}, "structure_before_relaxing_A": {"symbols": ["O", "O", "O", "O", "O", "O", "O", "O", "O", "O", "O", "O", "Ta", "Nb", "Nb", "Ta", "K", "K", "K", "K"], "cell": [[5.524, 0.0, 0.0], [0.0, 5.524, 0.0], [0.0, 0.0, 8.092222]], "positions": [[1.2429, 1.5191, -0.202307], [4.0049, 1.2429, 0.202307], [1.5191, 4.2811, -0.202307], [4.2811, 4.0049, 0.202307], [0.276198, 0.0, 2.023055], [2.485802, 2.762, 2.023055], [1.2429, 1.5191, 4.248418], [4.0049, 1.2429, 3.843804], [1.5191, 4.2811, 4.248418], [4.2811, 4.0049, 3.843804], [-0.276198, 0.0, 6.069166], [3.038198, 2.762, 6.069166], [0.0, 0.0, 0.0], [2.762, 2.762, 0.0], [0.0, 0.0, 4.046111], [2.762, 2.762, 4.046111], [2.762, 0.0, 2.023055], [0.0, 2.762, 2.023055], [2.762, 0.0, 6.069166], [0.0, 2.762, 6.069166]]}, "structure_after_relaxing_A": {"symbols": ["O", "O", "O", "O", "O", "O", "O", "O", "O", "O", "O", "O", "Ta", "Nb", "Nb", "Ta", "K", "K", "K", "K"], "cell": [[5.524, 0.0, 0.0], [0.0, 5.524, 0.0], [0.000159, 0.0, 8.055068]], "positions": [[1.381514, 1.382633, 8.055112], [4.141329, 1.381298, -6.7e-05], [1.382831, 4.142702, 8.055135], [4.142646, 4.141367, -4.4e-05], [-2.8e-05, -3.6e-05, 2.007896], [2.762108, 2.761964, 2.019638], [1.379409, 1.380702, 4.027467], [4.143434, 1.379367, 4.027578], [1.380726, 4.144633, 4.02749], [4.144751, 4.143298, 4.027601], [5.524188, 3.6e-05, 6.047172], [2.762051, 2.762036, 6.03543], [0.0, -0.0, 0.0], [2.762, 2.762, 0.0], [8e-05, -0.0, 4.027534], [2.76208, 2.762, 4.027534], [2.762051, -1.1e-05, 2.01378], [2.8e-05, 2.761989, 2.013754], [2.762108, 1.1e-05, 6.041288], [0.000131, 2.762011, 6.041314]]}}], "superlattice": {"thicknesses_A": {"KTa₀.₅Nb₀.₅O₃": 22.2, "La₀.₅Y₀.₅Al₀.₅Sc₀.₅O₃": 25.1}, "atoms_held": [1, 3, 6, 8, 11, 14, 17, 20, 23, 26, 29, 31, 34, 36, 39, 42, 45, 48, 51, 53, 56, 59, 63, 66, 70, 73, 76, 79, 82, 85, 89, 92, 95, 98, 102, 105, 108, 111, 115, 118], "structure_before_relaxing_A": {"symbols": ["O", "O", "O", "O", "O", "O", "O", "O", "O", "O", "O", "O", "O", "O", "O", "O", "O", "O", "O", "O", "O", "O", "O", "O", "O", "O", "O", "O", "O", "O", "O", "O", "O", "Ta", "Ta", "Ta", "Nb", "Nb", "Nb", "Nb", "Nb", "Ta", "Ta", "Ta", "K", "K", "K", "K", "K", "K", "K", "K", "K", "K", "K", "O", "O", "O", "O", "O", "O", "O", "O", "O", "O", "O", "O", "O", "O", "O", "O", "O", "O", "O", "O", "O", "O", "O", "O", "O", "O", "O", "O", "O", "O", "O", "O", "O", "O", "O", "O", "O", "O", "O", "Al", "Al", "Al", "Sc", "Sc", "Sc", "Sc", "Sc", "Sc", "Sc", "Al", "Al", "Al", "La", "La", "La", "Y", "Y", "Y", "La", "La", "La", "La", "Y", "Y", "Y"], "cell": [[5.524, 0.0, 0.0], [0.0, 5.524, 0.0], [0.153304, -0.115749, 47.254297]], "positions": [[1.381355, 1.382633, 4.4e-05], [1.381514, 1.382633, 8.055112], [1.381673, 1.382633, 16.11018], [4.141488, 1.381298, 8.055001], [4.141647, 1.381298, 16.110069], [1.382672, 4.142702, 6.7e-05], [1.382831, 4.142702, 8.055135], [1.38299, 4.142702, 16.110203], [4.142805, 4.141367, 8.055024], [4.142964, 4.141367, 16.110092], [5.523972, -3.6e-05, 2.007896], [5.524131, -3.6e-05, 10.062964], [5.52429, -3.6e-05, 18.118032], [2.762108, 2.761964, 2.019638], [2.762267, 2.761964, 10.074706], [2.762426, 2.761964, 18.129774], [1.379409, 1.380702, 4.027467], [1.379568, 1.380702, 12.082535], [1.379727, 1.380702, 20.137603], [4.143434, 1.379367, 4.027578], [4.143593, 1.379367, 12.082646], [4.143752, 1.379367, 20.137714], [1.380726, 4.144633, 4.02749], [1.380885, 4.144633, 12.082558], [1.381044, 4.144633, 20.137626], [4.144751, 4.143298, 4.027601], [4.14491, 4.143298, 12.082669], [4.145069, 4.143298, 20.137737], [5.524188, 3.6e-05, 6.047172], [5.524347, 3.6e-05, 14.10224], [2.762051, 2.762036, 6.03543], [2.76221, 2.762036, 14.090498], [2.762369, 2.762036, 22.145566], [-0.0, 0.0, 0.0], [5.524159, 0.0, 8.055068], [5.524318, 0.0, 16.110136], [2.762159, 2.762, 8.055068], [2.762318, 2.762, 16.110136], [5.52408, 0.0, 4.027534], [5.524239, 0.0, 12.082602], [5.524398, 0.0, 20.13767], [2.76208, 2.762, 4.027534], [2.762239, 2.762, 12.082602], [2.762398, 2.762, 20.13767], [2.762051, -1.1e-05, 2.01378], [2.76221, -1.1e-05, 10.068848], [2.762369, -1.1e-05, 18.123916], [5.524028, 2.761989, 2.013754], [5.524187, 2.761989, 10.068822], [5.524346, 2.761989, 18.12389], [2.762108, 1.1e-05, 6.041288], [2.762267, 1.1e-05, 14.096356], [5.524131, 2.762011, 6.041314], [5.52429, 2.762011, 14.096382], [5.524449, 2.762011, 22.15145], [1.064927, 1.594675, 23.681245], [1.111963, 1.55906, 31.405202], [1.158999, 1.523445, 39.129159], [4.00758, 1.100964, 24.400299], [4.054616, 1.065349, 32.124256], [4.101652, 1.029734, 39.848213], [3.995384, 1.109868, 0.317873], [1.540812, 4.405228, 23.764553], [1.587848, 4.369613, 31.48851], [1.634884, 4.333998, 39.212467], [4.483464, 3.911517, 24.483607], [4.5305, 3.875902, 32.207564], [4.577536, 3.840287, 39.931521], [4.471268, 3.920421, 0.401181], [0.455824, 0.208333, 25.924704], [0.50286, 0.172718, 33.648661], [0.549896, 0.137103, 41.372618], [2.216315, 2.798111, 26.099754], [2.263351, 2.762496, 33.823711], [2.310387, 2.726881, 41.547668], [1.244126, 1.647675, 28.366408], [1.291162, 1.61206, 36.090365], [1.338198, 1.576445, 43.814322], [3.913179, 1.208468, 27.600042], [3.960215, 1.172853, 35.323999], [4.007251, 1.137238, 43.047956], [1.682249, 4.262109, 28.288767], [1.729285, 4.226494, 36.012724], [1.776321, 4.190879, 43.736681], [4.351302, 3.822902, 27.522401], [4.398338, 3.787287, 35.246358], [4.445374, 3.751672, 42.970315], [5.092568, 5.297859, 22.240148], [5.139604, 5.262244, 29.964105], [5.18664, 5.226629, 37.688062], [5.233676, 5.191014, 45.412019], [3.379113, 2.672466, 29.789055], [3.426149, 2.636851, 37.513012], [3.473185, 2.601236, 45.236969], [5.536196, -0.008904, 24.082426], [5.583232, -0.044519, 31.806383], [5.630268, -0.080134, 39.53034], [2.774196, 2.753096, 24.082426], [2.821232, 2.717481, 31.806383], [2.868268, 2.681866, 39.53034], [2.762, 2.762, 0.0], [5.559714, -0.026712, 27.944404], [5.60675, -0.062327, 35.668361], [5.653786, -0.097942, 43.392318], [2.797714, 2.735288, 27.944404], [2.84475, 2.699673, 35.668361], [2.891786, 2.664058, 43.392318], [2.825963, 5.300586, 26.019732], [2.872999, 5.264971, 33.743689], [2.920035, 5.229356, 41.467646], [5.484733, 2.482703, 25.991741], [5.531769, 2.447088, 33.715698], [5.578805, 2.411473, 41.439655], [2.722429, 0.205606, 22.145119], [2.769465, 0.169991, 29.869076], [2.816501, 0.134376, 37.593033], [2.863537, 0.098761, 45.31699], [0.110695, 2.987874, 29.897068], [0.157731, 2.952259, 37.621025], [0.204767, 2.916644, 45.344982]]}, "structure_after_relaxing_A": {"symbols": ["O", "O", "O", "O", "O", "O", "O", "O", "O", "O", "O", "O", "O", "O", "O", "O", "O", "O", "O", "O", "O", "O", "O", "O", "O", "O", "O", "O", "O", "O", "O", "O", "O", "Ta", "Ta", "Ta", "Nb", "Nb", "Nb", "Nb", "Nb", "Ta", "Ta", "Ta", "K", "K", "K", "K", "K", "K", "K", "K", "K", "K", "K", "O", "O", "O", "O", "O", "O", "O", "O", "O", "O", "O", "O", "O", "O", "O", "O", "O", "O", "O", "O", "O", "O", "O", "O", "O", "O", "O", "O", "O", "O", "O", "O", "O", "O", "O", "O", "O", "O", "O", "Al", "Al", "Al", "Sc", "Sc", "Sc", "Sc", "Sc", "Sc", "Sc", "Al", "Al", "Al", "La", "La", "La", "Y", "Y", "Y", "La", "La", "La", "La", "Y", "Y", "Y"], "cell": [[5.524, 0.0, 0.0], [0.0, 5.524, 0.0], [0.153304, -0.115749, 47.254297]], "positions": [[1.066024, 1.582698, -0.46533], [1.381514, 1.382633, 8.055112], [1.391299, 1.36821, 16.08042], [4.141488, 1.381298, 8.055001], [4.148234, 1.386211, 16.121147], [1.518921, 4.381688, -0.378729], [1.382831, 4.142702, 8.055135], [1.372173, 4.126562, 16.084658], [4.142805, 4.141367, 8.055024], [4.132709, 4.142965, 16.119491], [5.642205, 0.027124, 2.001778], [5.524131, -3.6e-05, 10.062964], [5.578243, -0.002399, 18.10543], [2.66946, 2.763453, 2.103571], [2.762267, 2.761964, 10.074706], [2.697138, 2.757447, 18.110065], [1.384451, 1.361704, 4.103172], [1.379568, 1.380702, 12.082535], [1.315205, 1.443243, 20.24637], [4.158082, 1.374357, 4.029748], [4.143593, 1.379367, 12.082646], [4.006981, 1.225498, 20.064583], [1.367999, 4.139126, 4.096843], [1.380885, 4.144633, 12.082558], [1.558896, 4.305675, 20.273095], [4.148825, 4.151743, 4.022989], [4.14491, 4.143298, 12.082669], [4.290494, 3.99918, 20.013259], [5.506634, -0.002368, 6.06057], [5.524347, 3.6e-05, 14.10224], [2.777415, 2.763128, 6.071361], [2.76221, 2.762036, 14.090498], [2.948583, 2.732717, 22.027232], [-0.064877, 0.019714, 0.084757], [5.524159, -0.0, 8.055068], [5.525037, -0.006768, 16.114081], [2.762159, 2.762, 8.055068], [2.755174, 2.756011, 16.081155], [5.534984, -0.007721, 4.10495], [5.524239, 0.0, 12.082602], [5.479608, 0.001377, 20.160905], [2.759822, 2.751558, 4.010726], [2.762239, 2.762, 12.082602], [2.759557, 2.785429, 20.100251], [2.765705, -0.032348, 2.096448], [2.76221, -1.1e-05, 10.068848], [2.755885, -0.007982, 18.075608], [5.516279, 2.743956, 2.078366], [5.524187, 2.761989, 10.068822], [5.520378, 2.738677, 18.077291], [2.765277, -0.003433, 6.064959], [2.762267, 1.1e-05, 14.096356], [5.523083, 2.75904, 6.064059], [5.52429, 2.762011, 14.096382], [5.548577, 2.794836, 22.23809], [1.33462, 1.350279, 23.870608], [1.111963, 1.55906, 31.405202], [1.159541, 1.524229, 39.114044], [4.141049, 1.150802, 24.328275], [4.054616, 1.065349, 32.124256], [4.102338, 1.033199, 39.823914], [3.8685, 1.064027, 0.057379], [1.57758, 4.367549, 23.894743], [1.587848, 4.369613, 31.48851], [1.630818, 4.328902, 39.19576], [4.434644, 4.010398, 24.499942], [4.5305, 3.875902, 32.207564], [4.573151, 3.84205, 39.909334], [4.46811, 3.87971, 0.040583], [0.435594, 0.196475, 25.999044], [0.50286, 0.172718, 33.648661], [0.54995, 0.138204, 41.315225], [2.242086, 2.797462, 26.140386], [2.263351, 2.762496, 33.823711], [2.310521, 2.725238, 41.507686], [1.247025, 1.664325, 28.385901], [1.291162, 1.61206, 36.090365], [1.311789, 1.580901, 43.734926], [3.919128, 1.221336, 27.623716], [3.960215, 1.172853, 35.323999], [3.992996, 1.131125, 42.996501], [1.697093, 4.277417, 28.302098], [1.729285, 4.226494, 36.012724], [1.763304, 4.19561, 43.654528], [4.370557, 3.821686, 27.545213], [4.398338, 3.787287, 35.246358], [4.449341, 3.736368, 42.94093], [5.291509, 5.473629, 22.093223], [5.137044, 5.26385, 29.983], [5.18664, 5.226629, 37.688062], [5.258475, 5.227653, 45.281063], [3.382654, 2.681194, 29.803357], [3.426149, 2.636851, 37.513012], [3.414128, 2.59388, 45.167268], [5.611492, -0.04403, 24.163881], [5.583232, -0.044519, 31.806383], [5.627858, -0.07837, 39.500237], [2.777818, 2.729437, 24.145352], [2.821232, 2.717481, 31.806383], [2.868349, 2.680571, 39.506024], [2.768088, 2.802871, 0.021824], [5.56315, -0.016039, 27.975159], [5.60675, -0.062327, 35.668361], [5.654413, -0.09594, 43.297106], [2.811715, 2.752027, 27.967126], [2.84475, 2.699673, 35.668361], [2.868105, 2.663716, 43.339987], [2.831472, 5.346478, 26.022057], [2.872999, 5.264971, 33.743689], [2.914137, 5.224181, 41.421547], [5.505285, 2.508948, 26.015579], [5.531769, 2.447088, 33.715698], [5.580827, 2.411696, 41.396343], [2.726161, 0.097308, 22.306244], [2.772145, 0.177516, 29.876468], [2.816501, 0.134376, 37.593033], [2.855661, 0.113366, 45.234076], [0.11258, 2.994321, 29.902287], [0.157731, 2.952259, 37.621025], [0.132927, 2.918862, 45.234497]]}}, "run_times": ["r²SCAN relaxation of a strained layer in the DFT code, 4 runs (20 atoms): 34 to 86 s each on 16 vCPUs (AMD EPYC, Intel Xeon).", "r²SCAN bands and permittivity of a strained layer in the DFT code (20 atoms): 97 s on 16 vCPUs (AMD EPYC).", "r²SCAN, HSE06, dielectric-dependent hybrid and spin–orbit levels of a strained layer in the DFT code, 2 runs (20 atoms): 142 to 186 s each on 16 vCPUs (AMD EPYC).", "r²SCAN bands and permittivity of a strained layer in the DFT code (20 atoms): 442 s on 16 vCPUs (AMD EPYC).", "r²SCAN relaxation of the superlattice (120 atoms): 283 s on 16 vCPUs (Intel Xeon)."]}